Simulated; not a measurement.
{"formula": "Nb3Al", "space_group": "Pm-3n", "property": "dilute substitutional solute", "of": {"solute": "Ba"}, "method": {"name": "r²SCAN supercell, relaxed in a fixed cell and corrected for its strain", "program": "dft", "known_error": "In pure non-magnetic metals, plain r²SCAN missed 22 measured heats of solution by 0.13 eV on average and up to 0.5, 32 changes of volume by 0.6 Å³ and up to 3.8, with transition metals' the worst, and 18 bindings with a vacancy by 0.07 eV and up to 0.2, and all three heats at saturation were 0.3 to 0.7 eV too high; no compound was checked."}, "notes": ["One atom of Ba took the place of one of Al or Nb in a supercell of 64 atoms that repeats every 10.4 Å, and the atoms were relaxed in the fixed cell. Each of two unlike sites was calculated."], "caution": "Some of these results are doubtful; see the notes after them.", "values": {"replaces": "Al", "heat_of_solution_from_its_element_eV": 3.19, "chemical_potential_of_the_replaced_atom_for_that_heat_from_its_element_eV": -1.05, "heat_of_solution_at_saturation_eV": 3.19, "change_of_volume_Å3_per_solute_atom": 12.8, "strongest_binding_with_a_neighbouring_vacancy_that_is_not_rare_at_that_chemical_potential_eV": null}, "structure": {"cell": {"a": 5.184}, "sites": [["Nb", "6c", 0.25, 0, 0.5], ["Al", "2a", 0, 0, 0]], "relaxed_in": "r²SCAN", "starting_structure": "a calculated one from the Materials Project"}, "ground_state": {"method": "r²SCAN", "program": "dft", "energy_above_hull_meV_per_atom": 37, "magnetic_order": "none"}, "notes_on_the_results": {"notes": ["With a lone vacancy of Al, a check fails. The crystal itself has a lower form, into which the defect lets it relax. With the atom put back, the supercell of 64 atoms relaxes to 4 meV per atom under the crystal, or 0.23 eV in all. There Nb has moved furthest, by 0.06 Å, and to within 0.1 Å the space group is R-3. In a metal, so small a gain may come from the sampling of k-points. So any figure below for the binding energy is only as calculated, and doesn't count as a value.", "Its heat of solution on Al is 3.19 eV, counted from bcc Ba (space group Im-3m). By these energies the host lies above a mixture of other phases, and so can't grow in equilibrium. The conditions that those would set stand in for its growth, with a chemical potential, counted from the element at 0 K, of −1.05 eV for Al. The heat would be 4.23 eV on Nb. None of the compounds of Ba that were calculated would form first in that growth, so the heat at saturation is the same. The higher the heat at saturation, the less dissolves. The host lies 37 meV per atom above its competing phases of other formulas, and is taken as level with them for the chemical potentials, which is a convention: setting them by the host and some of those phases could move a heat by many times that much.", "With the Ba on Al, relaxing moves the nearest atoms: 12 Nb by 0.14 Å outwards. The Ba stays on the site, and as nearest neighbours has 12 Nb at 3.04 Å. By the cell's stress and the host's bulk modulus, each atom of Ba would swell the crystal by 12.8 Å³, or 73% of a mean atom's volume. For the fixed cell's strain, 0.05 eV has been taken off its energy there. For a large misfit, larger cells changed the heats by up to 0.2 eV in our three tests, and may change them by more. This state has no moments, and no run started with one on the solute.", "On Nb the Ba would change the volume by +15.2 Å³, and has 6 Nb at 2.75 to 3.22 Å and 4 Al at 2.92 to 3.22 Å.", "Its binding energy with a vacancy of Nb at 2.90 Å is 0.83 eV, so they attract. There the Ba, which is on Al, moves 1.25 Å towards the empty site, which is 43% of the way. With other neighbours it is −0.16 eV for Al at 4.49 Å. Each is counted from the solute and the vacancy in cells of their own, with every cell corrected for its strain. With the vacancy of Nb at 2.90 Å, the Ba has gone 43% of the way to that site, and the pair might part more easily by leaving it there. A lone vacancy takes 2.17 eV on Nb and 2.92 eV on Al, in the growth for which the heat of solution is given. A kind that takes over 0.3 eV more than the cheapest is rare, and its binding doesn't count. Each cell is also set against the host as that relaxes once the cell's defects are undone. Against the undistorted host, the binding of 0.83 eV would be 1.01 eV.", "No site between the atoms was calculated. Each cell was relaxed again after the Ba, or a lone vacancy's neighbour, had been pushed 0.3 Å off its place, so that no symmetry could hold it. That lowered the cell's energy by 0.02 eV for the lone Ba on Nb and 0.26 eV for the lone vacancy of Al, and the results above are for those forms. A lower form may still have been missed. Zero-point motion and the entropy of vibrations are left out."]}, "run_times": {"this_property": ["Choice of a supercell: 3 s on 16 vCPUs (AMD EPYC).", "r²SCAN single point (8 atoms, 1,024 k-points): 6 s on 4 vCPUs (AMD EPYC).", "r²SCAN single point, 2 runs (8 atoms, 1,024 k-points): 8 s each on 4 vCPUs (AMD EPYC).", "r²SCAN single point, 19 runs: from 20 s (64 atoms, 3×3×3 k-mesh, spin-polarised) to 3.9 min (64 atoms, 128 k-points) on 16 vCPUs, summing to 36 min.", "r²SCAN relaxation in a fixed cell, 20 runs (3×3×3 k-mesh): from 16 s (64 atoms, 4 steps) to 5.7 min (63 atoms, 10 steps) on 16 vCPUs, summing to 34 min.", "Together these used 19 vCPU-hours.", "Its runs, timed or not, include those on the perfect crystal, but not any shared ones behind its elements' energies and its competing phases."]}}